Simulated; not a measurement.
{"property": "hyperfine couplings of a paramagnetic defect, as ESR and ENDOR would see them", "host": "quartz-type GeO₂", "formula": "GeO2", "defect": "Al on a site of Ge next to F on a site of O", "symbol": "Al_Ge–F_O", "charge": 1, "spin_S": "1/2", "method": "Every coupling is calculated by DFT, and not measured, in the plane-wave PAW program VASP 6.6.1 (a patched build), with the tensors as in Szász, Hornos, Marsman and Gali (Phys. Rev. B 88, 075202). Each is under its method's name: the screened hybrid HSE06; DD-PBE0, an unscreened hybrid with a share of 1/ε∞ = 0.339 of exact exchange (with ε∞ from r²SCAN in our DFT code); the meta-GGA r²SCAN; or the GGA PBEsol. With less exact exchange a trapped carrier tends to spread further. The cell has 126 sites, on r²SCAN's lattice from our DFT code, with the Γ point alone, a cutoff of 400 eV and the PAW files Al_GW, F, Ge_d_GW and O. The starting structure and the spin came from an earlier search over sites, shapes and spins, in r²SCAN and HSE06 in our DFT code. HSE06 relaxed it at that spin, aiming at forces under 0.05 eV/Å. Each method was then made self-consistent at that one structure and spin, from HSE06's orbitals. The contact term includes VASP's perturbative term for the core's polarisation at F and O, which VASP finds with a GGA's potential in every method. It leaves out the frozen core's polarisation at Al and Ge. The calculation is scalar-relativistic, with no spin–orbit coupling, and so has no g shift and no orbital term. It has no vibrations either. Nuclear spins, moments and abundances are from EasySpin's table, after Stone (IAEA INDC(NDS)-0658 and 0650).", "lab_check": "For nuclei other than transition-metal guests' own, the method passed its check against 73 measured couplings of 45 centres: HSE06's median error in a coupling's size was 7%, with 65 within 30%. DD-PBE0's was 7%, r²SCAN's 10% and PBEsol's 19%. HSE06's median error in 16 measured quadrupole couplings' sizes was 8%, and 58 of 71 centres had the point group of their source's model. Signs weren't checked, and many of the measured values were read from abstracts or from others' tables. Another 8 measured centres have no finished calculation.", "known_error": "In tests in HSE06 on a few centres, the largest coupling of the atom with the most spin changed by up to 7% in a cell twice as large (5 centres, in SiC, AlN, Si₃N₄ and HfO₂), by up to 3% with a higher cutoff and finer grids (9 centres), and by under 1% when relaxed further (10). In the first two of those tests, weaker couplings changed by up to 11% and 6%. All of those were at the Γ point. For five more centres in smaller cells of InGaZnO₄, In₂O₃ and ZnO, three of them at a mean-value point, the higher cutoff and finer grids changed none by over 4%. In narrower gaps the spin reaches further, and the errors are larger: for Se⁺ in Si, in PBEsol, 512 sites on a mesh changed the nearest Si's coupling by about 20%, and a weaker one by over a factor of two. Each PAW file was tested on a few small radicals or free ions, against all-electron X2C in PySCF in the same functional, with the coupling's operator by our own code. Each isotope below has VASP's error in a for the worst test with s-like spin, and for the worst with pure p or d spin, whose a comes from polarisation alone, where there was such a test. Those errors are percentages of the all-electron HSE06 value, and a positive one lies on the side away from zero. With p or d spin, much of r²SCAN's and PBEsol's difference from HSE06 in a is this error in the core's treatment, so b and the atoms' spins compare the functionals more fairly. The field gradients weren't tested in that way. Quadrupole couplings of B, Zn, Ga, Ge and In may be somewhat off. Searching 61 defects again, with three times the random moves, found a lower state at 7 of their 183 stable charges (4%).", "definitions": "Couplings are for H = S·A·I, with the state's whole spin S, and include the sign of the isotope's magnetic moment. The isotropic part a is the contact term. The axial part b is half of the dipolar principal value of largest size, so an axial tensor has a + 2b along its axis and a − b across it. At g = 2, 28.0 MHz splits a line by 1 mT. Vzz is the electric field gradient's principal value of largest size, and η is |Vxx − Vyy|/|Vzz|. In the methods other than HSE06, b and Vzz are from the principal values whose axes lie nearest to HSE06's. An atom's spin is the net spin, in electrons, of all the space that is nearer to it than to any other atom, so a vacancy's is shared among its neighbours. The parts by angular momentum are those within its PAW sphere, which misses much of a diffuse orbital and can take in some of a neighbour's. Places are in Å from the defect's middle. They and the axes are in the Cartesian frame of the primitive cell below. A small v is a vacancy.", "notes": ["DD-PBE0 gathers the spin more tightly, and has a force of 0.5 eV/Å at this structure. In a host that screens so weakly HSE06 can still spread a hole too far.", "The quadrupole coupling of Al may be somewhat too small, through its PAW file."], "structure_in_HSE06": {"in_words": "One Al lies on a 4-fold site of Ge, with 3 O at 1.68 to 1.82 Å and 1 F at 1.77 Å. One F lies on a 2-fold site of O, with 1 Al at 1.77 Å and 1 Ge at 1.88 Å. Those two atoms are 1.77 Å apart.", "atoms_as_element_x_y_z_spin": ["Al 0.39 -0.74 -0.29 -0.01", "F -0.39 0.74 0.29 0.00", "O 1.84 -0.38 -1.06 0.06", "O 0.13 -1.83 0.98 0.09", "O -0.68 -1.39 -1.62 0.81", "Ge -1.49 1.31 1.70 0.00"]}, "spin_on_all_atoms_by_element": {"HSE06": {"Al": -0.01, "F": 0.0, "Ge": -0.01, "O": 1.03}, "DD-PBE0": {"Al": -0.01, "F": 0.0, "Ge": -0.01, "O": 1.02}, "r²SCAN": {"Al": -0.01, "F": 0.0, "Ge": -0.02, "O": 1.03}, "PBEsol": {"Al": -0.01, "F": 0.0, "Ge": -0.01, "O": 1.02}}, "isotopes": {"²⁷Al": {"I": "5/2", "γ/2π_MHz/T": 11.103, "Q_barn": 0.1466, "natural_abundance_percent": 100.0, "tests_on_radicals": {"with s-like spin": {"all_electron_a_in_HSE06_MHz": 640, "VASP's_error_percent": {"HSE06": -1, "r²SCAN": -5, "PBEsol": 0}}, "with pure p spin": {"all_electron_a_in_HSE06_MHz": -118, "VASP's_error_percent": {"HSE06": 4, "r²SCAN": 11, "PBEsol": -4}}, "VASP's_error_in_b_in_HSE06_percent": 0}}, "¹⁹F": {"I": "1/2", "γ/2π_MHz/T": 40.078, "natural_abundance_percent": 100.0, "tests_on_radicals": {"with s-like spin": {"all_electron_a_in_HSE06_MHz": 999, "VASP's_error_percent": {"HSE06": -1, "r²SCAN": 7, "PBEsol": 0}}, "with pure p spin": {"all_electron_a_in_HSE06_MHz": 153, "VASP's_error_percent": {"HSE06": 32, "r²SCAN": 205, "PBEsol": 59}}, "VASP's_error_in_b_in_HSE06_percent": 1}}, "¹⁷O": {"I": "5/2", "γ/2π_MHz/T": -5.774, "Q_barn": -0.0256, "natural_abundance_percent": 0.038, "tests_on_radicals": {"with s-like spin": {"all_electron_a_in_HSE06_MHz": -275, "VASP's_error_percent": {"HSE06": 3, "r²SCAN": 15, "PBEsol": 6}}, "with pure p spin": {"all_electron_a_in_HSE06_MHz": -58.8, "VASP's_error_percent": {"HSE06": 5, "r²SCAN": 69, "PBEsol": 19}}, "VASP's_error_in_b_in_HSE06_percent": 2}}, "⁷³Ge": {"I": "9/2", "γ/2π_MHz/T": -1.49, "Q_barn": -0.19, "natural_abundance_percent": 7.73, "tests_on_radicals": {"with s-like spin": {"all_electron_a_in_HSE06_MHz": -209, "VASP's_error_percent": {"HSE06": -3, "r²SCAN": -4, "PBEsol": 0}}, "with pure p spin": {"all_electron_a_in_HSE06_MHz": -60.2, "VASP's_error_percent": {"HSE06": -12, "r²SCAN": -18, "PBEsol": 1}}, "VASP's_error_in_b_in_HSE06_percent": -1}}}, "about_the_shells": "No symmetry was imposed on the runs. The approximate point group has those of the crystal's operations that keep the nearby atoms within 0.07 Å (0.2 Å in a flexible network, if its bonds match), and the main spins and their couplings within 15%, in HSE06 or on a mesh if one was run. Spins and tensors are averaged over it, since the supercell and its k-point often have less symmetry than the defect. Where they split like nuclei by more than that, the group found is too low. A shell is the nuclei of one element that lie about as far from the defect's middle and whose principal values match within about 5% of the largest, by symmetry or by chance. Its values are their mean, and its place, neighbours and axis are those of one of them. Only the defect's own atoms, those with the most spin and the most strongly coupled are given, and none that lies nearly as close to the defect's image in the next cell. The values are for one frozen structure, whose spin can be gathered on fewer atoms than ESR finds. A real centre that hops or tunnels between like distortions shows their average, and one on another of the host's sites may differ.", "approximate_point_group": "C1", "shells": [{"nucleus": "²⁷Al", "count": 1, "role": "the defect's own", "place_Å": "0.39 -0.74 -0.29", "from_the_nearest_atom_with_the_most_spin_Å": 1.82, "neighbours": "3 O at 1.68 to 1.82 Å and 1 F at 1.77 Å", "spin_on_each_atom": {"HSE06": -0.013, "DD-PBE0": -0.011, "r²SCAN": -0.015, "PBEsol": -0.01}, "spin_in_its_sphere_in_HSE06": {"s": -0.004, "p": -0.008, "d": -0.003}, "isotropic_a_MHz": {"HSE06": -30.1, "DD-PBE0": -29.0, "r²SCAN": -31.7, "PBEsol": -26.7}, "axial_b_MHz": {"HSE06": 1.12, "DD-PBE0": 1.31, "r²SCAN": 0.64, "PBEsol": 0.46}, "principal_values_in_HSE06_MHz": [-31.7, -30.7, -27.9], "axis_of_b_in_HSE06": "0.53 0.35 0.77", "quadrupole_coupling_eQVzz/h_MHz": {"HSE06": -18.7, "DD-PBE0": -19.4, "r²SCAN": -17.1, "PBEsol": -16.5}, "η_in_HSE06": 0.4}, {"nucleus": "¹⁹F", "count": 1, "role": "the defect's own", "place_Å": "-0.39 0.74 0.29", "from_the_nearest_atom_with_the_most_spin_Å": 2.87, "neighbours": "1 Al at 1.77 Å and 1 Ge at 1.88 Å", "spin_on_each_atom": {"HSE06": -0.001, "DD-PBE0": -0.001, "r²SCAN": -0.001, "PBEsol": -0.001}, "isotropic_a_MHz": {"HSE06": -8.54, "DD-PBE0": -8.03, "r²SCAN": -10.2, "PBEsol": -8.49}, "core's_part_of_a_in_HSE06_MHz": 0.45, "axial_b_MHz": {"HSE06": 1.23, "DD-PBE0": 1.35, "r²SCAN": 1.1, "PBEsol": 1.15}, "principal_values_in_HSE06_MHz": [-10.8, -8.74, -6.09]}, {"nucleus": "¹⁷O", "count": 1, "role": "the one with the most spin in HSE06", "place_Å": "-0.68 -1.39 -1.62", "neighbours": "1 Al at 1.82 Å and 1 Ge at 1.84 Å", "spin_on_each_atom": {"HSE06": 0.815, "DD-PBE0": 0.888, "r²SCAN": 0.663, "PBEsol": 0.52}, "spin_in_its_sphere_in_HSE06": {"s": 0.012, "p": 0.652}, "isotropic_a_MHz": {"HSE06": -50.1, "DD-PBE0": -59.4, "r²SCAN": -79.5, "PBEsol": -19.4}, "core's_part_of_a_in_HSE06_MHz": 103, "axial_b_MHz": {"HSE06": -122, "DD-PBE0": -132, "r²SCAN": -101, "PBEsol": -76.8}, "principal_values_in_HSE06_MHz": [-295, 73.3, 71.2], "axis_of_b_in_HSE06": "-0.43 -0.57 0.70", "quadrupole_coupling_eQVzz/h_MHz": {"HSE06": -12.5, "DD-PBE0": -14.0, "r²SCAN": -9.28, "PBEsol": -5.93}, "η_in_HSE06": 0.77}, {"nucleus": "¹⁷O", "count": 1, "place_Å": "0.13 -1.83 0.98", "from_the_nearest_atom_with_the_most_spin_Å": 2.76, "neighbours": "1 Al at 1.69 Å and 1 Ge at 1.73 Å", "spin_on_each_atom": {"HSE06": 0.087, "DD-PBE0": 0.054, "r²SCAN": 0.132, "PBEsol": 0.145}, "spin_in_its_sphere_in_HSE06": {"s": 0.002, "p": 0.077}, "isotropic_a_MHz": {"HSE06": -10.3, "DD-PBE0": -9.73, "r²SCAN": -16.5, "PBEsol": -6.15}, "core's_part_of_a_in_HSE06_MHz": 12.5, "axial_b_MHz": {"HSE06": -14.9, "DD-PBE0": -9.75, "r²SCAN": -21.4, "PBEsol": -22.1}, "principal_values_in_HSE06_MHz": [-40.2, 4.66, 4.55], "axis_of_b_in_HSE06": "0.50 0.37 0.78", "quadrupole_coupling_eQVzz/h_MHz": {"HSE06": -5.37, "DD-PBE0": -5.68, "r²SCAN": -4.8, "PBEsol": -4.72}, "η_in_HSE06": 0.12}, {"nucleus": "¹⁷O", "count": 1, "place_Å": "1.84 -0.38 -1.06", "from_the_nearest_atom_with_the_most_spin_Å": 2.77, "neighbours": "1 Al at 1.68 Å and 1 Ge at 1.73 Å", "spin_on_each_atom": {"HSE06": 0.062, "DD-PBE0": 0.038, "r²SCAN": 0.104, "PBEsol": 0.126}, "spin_in_its_sphere_in_HSE06": {"s": 0.001, "p": 0.055}, "isotropic_a_MHz": {"HSE06": -3.33, "DD-PBE0": -2.73, "r²SCAN": -9.96, "PBEsol": -3.42}, "core's_part_of_a_in_HSE06_MHz": 9.0, "axial_b_MHz": {"HSE06": -10.7, "DD-PBE0": -7.1, "r²SCAN": -17.0, "PBEsol": -19.2}, "principal_values_in_HSE06_MHz": [-24.8, 7.45, 7.33], "axis_of_b_in_HSE06": "0.77 0.05 0.64", "quadrupole_coupling_eQVzz/h_MHz": {"HSE06": -5.57, "DD-PBE0": -5.8, "r²SCAN": -5.02, "PBEsol": -4.98}, "η_in_HSE06": 0.37}, {"nucleus": "⁷³Ge", "count": 1, "place_Å": "-2.37 -1.15 -2.31", "from_the_nearest_atom_with_the_most_spin_Å": 1.84, "neighbours": "4 O at 1.72 to 1.84 Å", "spin_on_each_atom": {"HSE06": -0.009, "DD-PBE0": -0.009, "r²SCAN": -0.009, "PBEsol": -0.006}, "spin_in_its_sphere_in_HSE06": {"s": -0.004, "p": -0.012, "d": 0.002}, "isotropic_a_MHz": {"HSE06": 11.7, "DD-PBE0": 12.0, "r²SCAN": 11.2, "PBEsol": 9.38}, "axial_b_MHz": {"HSE06": 0.36, "DD-PBE0": 0.42, "r²SCAN": 0.35, "PBEsol": 0.24}, "principal_values_in_HSE06_MHz": [12.4, 11.5, 11.1], "axis_of_b_in_HSE06": "0.98 0.07 0.20", "quadrupole_coupling_eQVzz/h_MHz": {"HSE06": -53.4, "DD-PBE0": -57.7, "r²SCAN": -44.5, "PBEsol": -37.9}, "η_in_HSE06": 0.19}, {"nucleus": "⁷³Ge", "count": 1, "place_Å": "1.14 -3.13 1.53", "from_the_nearest_atom_with_the_most_spin_Å": 4.03, "neighbours": "4 O at 1.73 to 1.75 Å", "spin_on_each_atom": {"HSE06": -0.001, "DD-PBE0": -0.001, "r²SCAN": -0.002, "PBEsol": -0.001}, "spin_in_its_sphere_in_HSE06": {"s": -0.001, "p": -0.001, "d": 0.001}, "isotropic_a_MHz": {"HSE06": 2.76, "DD-PBE0": 1.72, "r²SCAN": 4.63, "PBEsol": 4.13}, "axial_b_MHz": {"HSE06": -0.09, "DD-PBE0": -0.08, "r²SCAN": -0.08, "PBEsol": -0.07}, "principal_values_in_HSE06_MHz": [2.89, 2.81, 2.58], "axis_of_b_in_HSE06": "-0.46 0.81 -0.37", "quadrupole_coupling_eQVzz/h_MHz": {"HSE06": 10.6, "DD-PBE0": 11.4, "r²SCAN": 9.83, "PBEsol": 9.71}, "η_in_HSE06": 0.3}, {"nucleus": "⁷³Ge", "count": 1, "place_Å": "2.78 -1.12 -2.31", "from_the_nearest_atom_with_the_most_spin_Å": 3.54, "neighbours": "4 O at 1.73 to 1.74 Å", "spin_on_each_atom": {"HSE06": -0.001, "DD-PBE0": -0.001, "r²SCAN": -0.002, "PBEsol": -0.002}, "spin_in_its_sphere_in_HSE06": {"p": -0.001}, "isotropic_a_MHz": {"HSE06": 1.34, "DD-PBE0": 0.89, "r²SCAN": 2.53, "PBEsol": 2.61}, "axial_b_MHz": {"HSE06": -0.06, "DD-PBE0": -0.06, "r²SCAN": -0.06, "PBEsol": -0.05}, "principal_values_in_HSE06_MHz": [1.42, 1.37, 1.22], "axis_of_b_in_HSE06": "0.96 0.22 -0.15", "quadrupole_coupling_eQVzz/h_MHz": {"HSE06": -7.67, "DD-PBE0": -8.37, "r²SCAN": -6.58, "PBEsol": -6.3}, "η_in_HSE06": 0.57}], "agreement_between_methods": {"about": "Each is against HSE06. The overlap is 1 − Σ|s − s′|/Σ(|s| + |s′|) over all atoms, and is 1 where their spins are the same. The counts and the mean are over the shells above that have a principal value of 5 MHz or more in HSE06, and the mean is of the changes' sizes, in the principal value whose axis lies nearest to that of HSE06's largest.", "DD-PBE0": {"overlap_of_the_atoms'_spins": 0.93, "shells_with_the_same_sign_of_a": "6 of 6", "same_strongest_shell": true, "mean_change_in_the_largest_principal_value_percent": 13}, "r²SCAN": {"overlap_of_the_atoms'_spins": 0.85, "shells_with_the_same_sign_of_a": "6 of 6", "same_strongest_shell": true, "mean_change_in_the_largest_principal_value_percent": 25}, "PBEsol": {"overlap_of_the_atoms'_spins": 0.72, "shells_with_the_same_sign_of_a": "6 of 6", "same_strongest_shell": true, "mean_change_in_the_largest_principal_value_percent": 29}}, "host_crystal": {"space_group": "P3_121", "primitive_cell_Å": ["4.9873 0.0000 0.0000", "-2.4936 4.3191 0.0000", "0.0000 0.0000 5.6746"], "supercell_matrix": [[0, 1, -2], [2, -1, 0], [-3, -2, 0]], "nearest_image_Å": 12.4}, "run_times": ["a rough start in PBEsol or PBEsol+U, an HSE06 relaxation, and the couplings in HSE06 and then in the three other methods, in VASP (126 atoms): 7,047 s on 16 vCPUs (AMD EPYC)."]}